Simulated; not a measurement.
{"formula": "Zr6PtBi", "space_group": "Pm-3", "property": "optical response and colour of a metal", "method": {"name": "r²SCAN", "program": "dft", "known_error": "In our tests on 21 metals, its reflectance near 633 nm missed the measured one by 4 percentage points in the median, but by 19 to 28 in copper, TiN and AuAl₂, and in an earlier test by 38 in VN."}, "notes": ["The spectrum is that of independent particles, without local fields or spin–orbit coupling. The free electrons' damping isn't calculated, but taken as 0.1 eV. The transitions between bands are smeared by 0.1 eV, and their lifetimes, which would smooth peaks and dips, are left out.", "A reflectance is a flat surface's at normal incidence, and the colour is that of its mirror reflection in daylight. They and ε are means over polarisations. The film is free-standing and has that mean ε, and the sunlight is AM1.5G. The sphere is far smaller than the wavelength, and a value for a range is a mean over photon energy.", "The lowest plasmon is taken as the first energy at which ε₁ rises through zero with an ε₂ under 2, or under 5 if that zero is sharp. The strongest peak of energy loss can lie far higher. Over 8 eV ε₁ often grazes zero, so the plasmon can be many eV wide, and another zero could have counted. Its energy hasn't been tested against measurement."], "structure": {"cell": {"a": 5.558}, "sites": [["Zr", "6f", 0.239, 0, 0.5], ["Pt", "1a", 0, 0, 0], ["Bi", "1b", 0.5, 0.5, 0.5]], "relaxed_in": "r²SCAN", "starting_structure": "a calculated one from the Alexandria database"}, "values": {"unscreened_plasma_energy_of_free_electrons_eV": 2.57, "lowest_plasmon_eV": 16.59, "interband_onset_eV": null, "reflectance_percent": {"450 nm": 58, "550 nm": 67, "633 nm": 73, "650 nm": 73}, "permittivity_at_633_nm": {"ε1": -18, "ε2": 26}, "interband_ε2": {"0.5 eV": 83, "0.75 eV": 58, "1 eV": 53, "1.25 eV": 50, "1.5 eV": 53, "2 eV": 24, "3 eV": 9.2, "5 eV": 8.0}, "plasmonic_quality_−ε1/ε2_at_633_nm": 0.71, "colour_CIELAB": {"L*": 85, "a*": 4, "b*": 9, "C*": 9}, "sunlight_absorbed_by_an_opaque_piece_percent": 34, "daylight_through_a_10_nm_film_percent": 23, "absorption_of_a_small_sphere_in_water_um2_per_um3": {"400 to 700 nm": 17, "700 to 1350 nm": 2.8}, "mean_interband_ε2_from_800_to_2500_nm": 56}, "ground_state": {"method": "r²SCAN", "program": "dft", "energy_above_hull_meV_per_atom": 54, "magnetic_order": "none"}, "notes_on_the_results": {"notes": ["The mean ε₁ first rises through zero at 0.60 eV, but with an ε₂ of 68 that is too damped to count as a plasmon. The lowest zero that is sharp, or has little loss, is the plasmon at 16.59 eV.", "Up to 8 eV, the mean ε₂ of the transitions between bands has a local peak of 13 at 4.3 eV. It is already over 1 at 0.3 eV, the lowest energy that is looked at, so no onset is given. A clear window, in which it stays under 1 just above the plasmon, is looked for only where the plasmon lies under 5 eV.", "The absorption of a small sphere of it in water has no strong, clear peak between 0.5 and 5 eV, but rises to 65 μm² per μm³ by 5 eV. The sphere's plasmon needs ε₁ near −3.5 and a small ε₂."]}, "run_times": {"this_property": ["r²SCAN single point with independent-particle optics (8 atoms, 432 k-points, 138 bands, k·p interpolation between the k-points): 83 s on 4 vCPUs (Intel Xeon)."]}}